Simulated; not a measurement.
{"formula": "MoNi6Ga", "space_group": "P4/mmm", "property": "optical response and colour of a metal", "method": {"name": "r²SCAN", "program": "dft", "known_error": "In our tests on 21 metals, its reflectance near 633 nm missed the measured one by 4 percentage points in the median, but by 19 to 28 in copper, TiN and AuAl₂, and in an earlier test by 38 in VN."}, "notes": ["The spectrum is that of independent particles, without local fields or spin–orbit coupling. The free electrons' damping isn't calculated, but taken as 0.1 eV. The transitions between bands are smeared by 0.1 eV, and their lifetimes, which would smooth peaks and dips, are left out.", "A reflectance is a flat surface's at normal incidence, and the colour is that of its mirror reflection in daylight. They and ε are means over polarisations. The film is free-standing and has that mean ε, and the sunlight is AM1.5G. The sphere is far smaller than the wavelength, and a value for a range is a mean over photon energy.", "The lowest plasmon is taken as the first energy at which ε₁ rises through zero with an ε₂ under 2, or under 5 if that zero is sharp. The strongest peak of energy loss can lie far higher. Over 8 eV ε₁ often grazes zero, so the plasmon can be many eV wide, and another zero could have counted. Its energy hasn't been tested against measurement."], "structure": {"cell": {"a": 3.563, "c": 7.125}, "sites": [["Mo", "1a", 0, 0, 0], ["Ni", "1c", 0.5, 0.5, 0], ["Ni", "1d", 0.5, 0.5, 0.5], ["Ni", "4i", 0, 0.5, 0.2493], ["Ga", "1b", 0, 0, 0.5]], "relaxed_in": "r²SCAN", "starting_structure": "a calculated one from the Alexandria database"}, "values": {"unscreened_plasma_energy_of_free_electrons_eV": 2.78, "least_unscreened_plasma_energy_over_polarisations_eV": 2.35, "polarisation_of_plasmon_and_onset": "across c", "lowest_plasmon_eV": 15.19, "interband_onset_eV": null, "reflectance_percent": {"450 nm": 64, "550 nm": 67, "633 nm": 66, "650 nm": 68}, "permittivity_at_633_nm": {"ε1": -8.6, "ε2": 34}, "interband_ε2": {"0.5 eV": 48, "0.75 eV": 68, "1 eV": 55, "1.25 eV": 55, "1.5 eV": 63, "2 eV": 34, "3 eV": 16, "5 eV": 6.8}, "plasmonic_quality_−ε1/ε2_at_633_nm": 0.26, "colour_CIELAB": {"L*": 85, "a*": -1, "b*": 2, "C*": 3}, "sunlight_absorbed_by_an_opaque_piece_percent": 33, "daylight_through_a_10_nm_film_percent": 13, "width_of_hyperbolic_range_eV": 0.0, "absorption_of_a_small_sphere_in_water_um2_per_um3": {"400 to 700 nm": 11, "700 to 1350 nm": 2.3}, "mean_interband_ε2_from_800_to_2500_nm": 58}, "ground_state": {"method": "r²SCAN", "program": "dft", "energy_above_hull_meV_per_atom": 21, "magnetic_order": "none"}, "notes_on_the_results": {"notes": ["The free electrons' plasma energy is 2.78 eV (3.0 across c and 2.3 along c). The plasmon is given for light polarised across c, where the crystal conducts best. That polarisation's ε₁ first rises through zero at 0.38 eV, but with an ε₂ of 73 that is too damped to count as a plasmon. The lowest zero that is sharp, or has little loss, is the plasmon at 15.19 eV.", "Up to 8 eV, the mean ε₂ of the transitions between bands has local peaks of 67 at 0.8 eV and 63 at 1.5 eV. For light polarised across c, the ε₂ of the transitions between bands is already over 1 at 0.3 eV, the lowest energy that is looked at, so no onset is given. A clear window, in which it stays under 1 just above the plasmon, is looked for only where the plasmon lies under 5 eV.", "At 633 nm, depending on the polarisation, it reflects 69% across c and 61% along c, a contrast of 8 points.", "The absorption of a small sphere of it in water has no strong, clear peak between 0.5 and 5 eV, but rises to 80 μm² per μm³ by 5 eV. The sphere's plasmon needs ε₁ near −3.5 and a small ε₂.", "From 2.00 eV to 2.13 eV, ε₁ is negative for one polarisation and positive for another, and that is the widest of several such stretches. But to count as hyperbolic it has to be larger in size than ε₂ in both, and no such range is 0.05 eV wide. Within that stretch it comes nearest at 2.04 eV, where ε is −12 + 35i across c and 1.2 + 32i along c."]}, "run_times": {"this_property": ["r²SCAN single point with independent-particle optics (8 atoms, 648 k-points, 324-point k-mesh for the optics, 135 bands, k·p interpolation between the k-points): 80 s on 4 vCPUs (AMD EPYC)."]}}